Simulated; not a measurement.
{"formula": "YFe2O4", "space_group": "P-1", "property": "magnetic ground state among collinear orders", "method": {"name": "r²SCAN+U (U = 2.5 eV on Fe)", "program": "dft", "known_error": "On oxides and halides with a U in our tests, it told rightly whether a magnet has a net moment or is an antiferromagnet in 158 of 184, missed measured ordered moments by 0.3 μB on average, and gave an order to 10 of 11 that really have none. Its competing phases and elements may have used any of our builds. Put on one zero, their energies agreed within 0.13 meV per atom in nine of ten, but about one magnetic run in fifty ended in another state."}, "notes": ["The moments are spins alone, and a site's is that within a sphere whose radius is about 0.4 of its atom's shortest bond.", "A label such as Fe1 counts that element's sites, in the structure's order.", "In our tests on oxides, the gap in r²SCAN with a U missed measured ones by 0.5 eV on average, and was about as often too wide as too narrow."], "caution": "Some of these results are doubtful; see the notes after them.", "values": {"magnetic_order": "antiferromagnetic", "kind_of_order_is_decided_in_this_method": true, "net_moment_μB_per_formula_unit": 0.0, "site_moments_μB": {"Fe1": [3.86, -3.86], "Fe2": [3.36, -3.36], "O1": [0.11, -0.11], "O2": [0.2, -0.2], "O3": [0.04, -0.04]}, "list_of_orders": [{"order": "the ground state's order (spins opposed in none of the Fe1–Fe1 pairs at 3.04 Å, half of the Fe1–Fe2 pairs at 3.10 Å, all of the Fe2–Fe2 pairs at 3.10 Å and none at 6.26 Å)", "energy_meV_per_magnetic_atom": -60}, {"order": "spins opposed in none of the Fe1–Fe1 pairs at 3.04 Å, half of the Fe1–Fe2 pairs at 3.10 Å, all of the Fe2–Fe2 pairs at 3.10 Å and all at 6.26 Å", "energy_meV_per_magnetic_atom": -60}, {"order": "spins opposed in none of the Fe1–Fe1 pairs at 3.04 Å, half of the Fe1–Fe2 pairs at 3.10 Å, none of the Fe2–Fe2 pairs at 3.10 Å and all at 6.26 Å", "energy_meV_per_magnetic_atom": -60}, {"order": "spins opposed in all of the Fe1–Fe1 pairs at 3.04 Å, none of the Fe1–Fe2 pairs at 3.10 Å, all of the Fe2–Fe2 pairs at 3.10 Å and all at 6.26 Å", "energy_meV_per_magnetic_atom": -59}, {"order": "parallel spins", "energy_meV_per_magnetic_atom": 0}]}, "structure": {"cell": {"a": 3.469, "b": 6.06, "c": 8.696, "alpha": 104.58, "beta": 89.83, "gamma": 90.34}, "sites": [["Y", "1a", 0, 0, 0], ["Y", "1e", 0.5, 0.5, 0], ["Fe", "2i", 0.0061, 0.2118, 0.6383], ["Fe", "2i", 0.5011, 0.71, 0.6431], ["O", "2i", 0.0004, 0.7122, 0.1302], ["O", "2i", 0.0132, 0.881, 0.6086], ["O", "2i", 0.4997, 0.7869, 0.8797], ["O", "2i", 0.4963, 0.6407, 0.3787]], "relaxed_in": "r²SCAN+U (U = 2.5 eV on Fe)", "starting_structure": "a calculated one from the Materials Project"}, "ground_state": {"method": "r²SCAN+U", "program": "dft", "energy_above_hull_meV_per_atom": 39}, "notes_on_the_results": {"notes": ["By their coarse meshes of k-points, the list's energies can be several meV off.", "The crystal's structure is within 0.1 Å of space group P2/m.", "The lowest calculated mixture of competing phases rests on the fitted energy of Fe, with which that metal's compounds are usually off by 0.1 eV for each of its atoms, and seldom by over 0.3. Alloys and other metal-rich compounds of Fe are left out in r²SCAN+U, and one of them might lower the mixture.", "Spins are parallel out to 3.04 Å, and opposed in all of the Fe2–Fe2 pairs at 3.08 Å and in none of the Fe1–Fe2 pairs at 3.11 Å.", "This is the lowest state found from 35 collinear starts. The list's distances and energies, per Fe, are from rougher runs with fewer k-points, on the structure relaxed from parallel spins. With the two compared states relaxed and with the full k-points, this state lies 69 meV per Fe below parallel spins. The list leaves out further states, from −59 up.", "The electrons with a U may settle in several states, and this is the lowest that a search found in this cell."]}}